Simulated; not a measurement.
{"material": "amorphous Ge₀.₉Ta₀.₁O₂.₀₅ on GaN", "family": "amorphous insulators on GaN and silicon carbide", "design": {"channel": "GaN", "host": "Ge", "guest": "Ta", "share": 0.1, "nitrogen": 0}, "what": "one periodic stack of amorphous Ge₀.₉Ta₀.₁O₂.₀₅ and GaN(0001), with two interfaces", "formula": "Ga120Ta4Ge35H18N120O89", "method": "Quenched from the melt with the learned potential PET-MAD, and partly relaxed in r²SCAN with the channel's inner planes held. The barriers use this stack's line-up, HSE06 edges for the channel, and dielectric-dependent PBE0 edges for the vibrating glass. The channel is two mirrored halves, whose backs are capped with hydrogen and face each other across a gap.", "check_against_measurements": {"summary": "Barriers for holes were compared with 18 photoemission values from three groups, mostly of simple oxides on GaN. A change of insulator within one group's values was 0.63 eV off, against 1.03 eV for predicting no change, but among the metal oxides alone it was hardly better than predicting no change. Barriers for electrons failed the same check (1.6 eV off, no better than no change), and oxynitrides, the interface's own dipole and the other properties are unchecked.", "properties": {"barrier for holes": {"bar": "missed, with an error in a change of 0.63 eV, where 0.5 was allowed and predicting no change gives 1.03", "least_change_taken_as_resolved": "0.65 eV"}}, "failed": {"barrier for electrons": "an error in a change of 1.63 eV, against a bar of 0.50 and 1.60 for predicting no change"}}, "known_limit": "Against 12 measured cases on GaN and SiC, ten of this method's conduction edges were within about 0.8 eV, as often high as low. MgO's was about 3 eV too low, and that of an oxide of Al and Ti 1.5 eV too high. So a change in the barrier for electrons between insulators was no better than predicting none.", "caveats": ["By our own rule, a cell is partly crystallised if its cations' strongest Bragg peak is over half a perfect crystal's. Glassy ones have 0.15 to 0.4 of it, and some lie between.", "The hybrid's gaps of these glasses can miss those of real films by about 2 eV either way. Silica's is 9.9 eV against a measured 8.9 (Afanas'ev and Stesmans, 2000), and MgO's barriers on GaN are 2.3 eV for holes and 0.1 for electrons, against a measured 1.2 and 2.8 (Supardan and colleagues, 2019)."], "quench_ps": 13.8, "partly_crystallised": false, "strongest_bragg_peak_of_the_cations": 0.252, "barriers_ev": {"electrons": 0.951, "holes": 2.53}, "r2scan_gap_at_one_k_point_ev": 0.134, "largest_force_left_ev_angstrom": 0.089, "structure_from_learned_potential": {"lattice_angstrom": [[9.567, 5.524, 0.0], [-9.567, 5.524, 0.0], [0.0, 0.0, 50.563]], "sites_fractional": [["Ga", 0.0053, 0.5059, 0.5531], ["Ga", 0.1736, 0.8396, 0.5546], ["Ga", 0.0042, 0.0042, 0.5552], ["Ga", 0.1732, 0.3354, 0.5546], ["Ga", 0.3325, 0.6655, 0.5558], ["Ga", 0.3416, 0.1713, 0.5582], ["Ga", 0.5029, 0.5075, 0.5566], ["Ga", 0.6706, 0.8416, 0.555], ["Ga", 0.5051, 0.0044, 0.5573], ["Ga", 0.6688, 0.3394, 0.5546], ["Ga", 0.8381, 0.677, 0.5528], ["Ga", 0.8409, 0.1708, 0.5577], ["N", 0.1709, 0.6716, 0.5418], ["N", 0.3407, 0.0064, 0.5428], ["N", 0.174, 0.1671, 0.5428], ["N", 0.3368, 0.5024, 0.5418], ["N", 0.4992, 0.8352, 0.5432], ["N", 0.5026, 0.3405, 0.543], ["N", 0.6704, 0.674, 0.5423], ["N", 0.8399, 0.0076, 0.5419], ["N", 0.6739, 0.1725, 0.5438], ["N", 0.8369, 0.5069, 0.5418], ["N", 0.0059, 0.8389, 0.5417], ["N", 0.0055, 0.3386, 0.5424], ["Ga", 0.1679, 0.6676, 0.5035], ["Ga", 0.3351, 0.0019, 0.5044], ["Ga", 0.1683, 0.1663, 0.5043], ["Ga", 0.3339, 0.5003, 0.5038], ["Ga", 0.4994, 0.8337, 0.5044], ["Ga", 0.4993, 0.3341, 0.5044], ["Ga", 0.6662, 0.6674, 0.5037], ["Ga", 0.8345, 0.0015, 0.5039], ["Ga", 0.668, 0.1669, 0.5047], ["Ga", 0.8334, 0.5005, 0.5033], ["Ga", 0.0012, 0.8347, 0.5034], ["Ga", 0.0004, 0.333, 0.504], ["N", 0.0, 0.5, 0.4909], ["N", 0.1667, 0.8333, 0.4909], ["N", 0.0, 0.0, 0.4909], ["N", 0.1667, 0.3333, 0.4909], ["N", 0.3333, 0.6667, 0.4909], ["N", 0.3333, 0.1667, 0.4909], ["N", 0.5, 0.5, 0.4909], ["N", 0.6667, 0.8333, 0.4909], ["N", 0.5, 0.0, 0.4909], ["N", 0.6667, 0.3333, 0.4909], ["N", 0.8333, 0.6667, 0.4909], ["N", 0.8333, 0.1667, 0.4909], ["Ga", 0.0, 0.5, 0.4522], ["Ga", 0.1667, 0.8333, 0.4522], ["Ga", 0.0, 0.0, 0.4522], ["Ga", 0.1667, 0.3333, 0.4522], ["Ga", 0.3333, 0.6667, 0.4522], ["Ga", 0.3333, 0.1667, 0.4522], ["Ga", 0.5, 0.5, 0.4522], ["Ga", 0.6667, 0.8333, 0.4522], ["Ga", 0.5, 0.0, 0.4522], ["Ga", 0.6667, 0.3333, 0.4522], ["Ga", 0.8333, 0.6667, 0.4522], ["Ga", 0.8333, 0.1667, 0.4522], ["N", 0.1667, 0.6667, 0.4395], ["N", 0.3333, 1.0, 0.4395], ["N", 0.1667, 0.1667, 0.4395], ["N", 0.3333, 0.5, 0.4395], ["N", 0.5, 0.8333, 0.4395], ["N", 0.5, 0.3333, 0.4395], ["N", 0.6667, 0.6667, 0.4395], ["N", 0.8333, 1.0, 0.4395], ["N", 0.6667, 0.1667, 0.4395], ["N", 0.8333, 0.5, 0.4395], ["N", 0.0, 0.8333, 0.4395], ["N", 1.0, 0.3333, 0.4395], ["Ga", 0.1667, 0.6667, 0.4008], ["Ga", 0.3333, 1.0, 0.4008], ["Ga", 0.1667, 0.1667, 0.4008], ["Ga", 0.3333, 0.5, 0.4008], ["Ga", 0.5, 0.8333, 0.4008], ["Ga", 0.5, 0.3333, 0.4008], ["Ga", 0.6667, 0.6667, 0.4008], ["Ga", 0.8333, 1.0, 0.4008], ["Ga", 0.6667, 0.1667, 0.4008], ["Ga", 0.8333, 0.5, 0.4008], ["Ga", 0.0, 0.8333, 0.4008], ["Ga", 1.0, 0.3333, 0.4008], ["N", 0.0, 0.5, 0.3881], ["N", 0.1667, 0.8333, 0.3881], ["N", 0.0, 0.0, 0.3881], ["N", 0.1667, 0.3333, 0.3881], ["N", 0.3333, 0.6667, 0.3881], ["N", 0.3333, 0.1667, 0.3881], ["N", 0.5, 0.5, 0.3881], ["N", 0.6667, 0.8333, 0.3881], ["N", 0.5, 0.0, 0.3881], ["N", 0.6667, 0.3333, 0.3881], ["N", 0.8333, 0.6667, 0.3881], ["N", 0.8333, 0.1667, 0.3881], ["Ga", 0.0, 0.5, 0.3494], ["Ga", 0.1667, 0.8333, 0.3494], ["Ga", 0.0, 0.0, 0.3494], ["Ga", 0.1667, 0.3333, 0.3494], ["Ga", 0.3333, 0.6667, 0.3494], ["Ga", 0.3333, 0.1667, 0.3494], ["Ga", 0.5, 0.5, 0.3494], ["Ga", 0.6667, 0.8333, 0.3494], ["Ga", 0.5, 0.0, 0.3494], ["Ga", 0.6667, 0.3333, 0.3494], ["Ga", 0.8333, 0.6667, 0.3494], ["Ga", 0.8333, 0.1667, 0.3494], ["N", 0.1667, 0.6667, 0.3368], ["N", 0.3333, 1.0, 0.3368], ["N", 0.1667, 0.1667, 0.3368], ["N", 0.3333, 0.5, 0.3368], ["N", 0.5, 0.8333, 0.3368], ["N", 0.5, 0.3333, 0.3368], ["N", 0.6667, 0.6667, 0.3368], ["N", 0.8333, 1.0, 0.3368], ["N", 0.6667, 0.1667, 0.3368], ["N", 0.8333, 0.5, 0.3368], ["N", 0.0, 0.8333, 0.3368], ["N", 1.0, 0.3333, 0.3368], ["H", 0.3333, 1.0, 0.3166], ["H", 0.1667, 0.1667, 0.3166], ["H", 0.3333, 0.5, 0.3166], ["H", 0.5, 0.8333, 0.3166], ["H", 0.6667, 0.6667, 0.3166], ["H", 0.6667, 0.1667, 0.3166], ["H", 0.8333, 0.5, 0.3166], ["H", 0.0, 0.8333, 0.3166], ["H", 1.0, 0.3333, 0.3166], ["Ga", 0.0028, 0.4923, 0.9988], ["Ga", 0.1743, 0.8313, 0.9985], ["Ga", 0.0027, 0.0021, 0.002], ["Ga", 0.1724, 0.3321, 0.0008], ["Ga", 0.3366, 0.665, 0.0019], ["Ga", 0.3323, 0.1607, 0.0025], ["Ga", 0.4976, 0.4981, 0.001], ["Ga", 0.6669, 0.8357, 0.9978], ["Ga", 0.5015, 0.0024, 0.0012], ["Ga", 0.6603, 0.3283, 0.9998], ["Ga", 0.8351, 0.6648, 0.0057], ["Ga", 0.8329, 0.1639, 0.0017], ["N", 0.1641, 0.6607, 0.0124], ["N", 0.3325, 0.9934, 0.0145], ["N", 0.1677, 0.1644, 0.0141], ["N", 0.3342, 0.4997, 0.0144], ["N", 0.5062, 0.8362, 0.0131], ["N", 0.4989, 0.333, 0.0137], ["N", 0.6692, 0.6697, 0.0115], ["N", 0.831, 0.9954, 0.013], ["N", 0.6681, 0.1676, 0.0134], ["N", 0.8336, 0.4958, 0.0113], ["N", 0.0049, 0.832, 0.0114], ["N", 0.0023, 0.3287, 0.013], ["Ga", 0.1662, 0.6659, 0.0509], ["Ga", 0.3332, 0.9986, 0.052], ["Ga", 0.1673, 0.1672, 0.052], ["Ga", 0.3329, 0.4998, 0.052], ["Ga", 0.5014, 0.8343, 0.0514], ["Ga", 0.4999, 0.3333, 0.0517], ["Ga", 0.6654, 0.6677, 0.0515], ["Ga", 0.832, 0.999, 0.0514], ["Ga", 0.6664, 0.1664, 0.0516], ["Ga", 0.8335, 0.4974, 0.0514], ["Ga", 0.003, 0.8348, 0.0515], ["Ga", 0.0009, 0.333, 0.0513], ["N", 0.0, 0.5, 0.064], ["N", 0.1667, 0.8333, 0.064], ["N", 0.0, 0.0, 0.064], ["N", 0.1667, 0.3333, 0.064], ["N", 0.3333, 0.6667, 0.064], ["N", 0.3333, 0.1667, 0.064], ["N", 0.5, 0.5, 0.064], ["N", 0.6667, 0.8333, 0.064], ["N", 0.5, 0.0, 0.064], ["N", 0.6667, 0.3333, 0.064], ["N", 0.8333, 0.6667, 0.064], ["N", 0.8333, 0.1667, 0.064], ["Ga", 0.0, 0.5, 0.1027], ["Ga", 0.1667, 0.8333, 0.1027], ["Ga", 0.0, 0.0, 0.1027], ["Ga", 0.1667, 0.3333, 0.1027], ["Ga", 0.3333, 0.6667, 0.1027], ["Ga", 0.3333, 0.1667, 0.1027], ["Ga", 0.5, 0.5, 0.1027], ["Ga", 0.6667, 0.8333, 0.1027], ["Ga", 0.5, 0.0, 0.1027], ["Ga", 0.6667, 0.3333, 0.1027], ["Ga", 0.8333, 0.6667, 0.1027], ["Ga", 0.8333, 0.1667, 0.1027], ["N", 0.1667, 0.6667, 0.1154], ["N", 0.3333, 1.0, 0.1154], ["N", 0.1667, 0.1667, 0.1154], ["N", 0.3333, 0.5, 0.1154], ["N", 0.5, 0.8333, 0.1154], ["N", 0.5, 0.3333, 0.1154], ["N", 0.6667, 0.6667, 0.1154], ["N", 0.8333, 1.0, 0.1154], ["N", 0.6667, 0.1667, 0.1154], ["N", 0.8333, 0.5, 0.1154], ["N", 0.0, 0.8333, 0.1154], ["N", 1.0, 0.3333, 0.1154], ["Ga", 0.1667, 0.6667, 0.1541], ["Ga", 0.3333, 1.0, 0.1541], ["Ga", 0.1667, 0.1667, 0.1541], ["Ga", 0.3333, 0.5, 0.1541], ["Ga", 0.5, 0.8333, 0.1541], ["Ga", 0.5, 0.3333, 0.1541], ["Ga", 0.6667, 0.6667, 0.1541], ["Ga", 0.8333, 1.0, 0.1541], ["Ga", 0.6667, 0.1667, 0.1541], ["Ga", 0.8333, 0.5, 0.1541], ["Ga", 0.0, 0.8333, 0.1541], ["Ga", 1.0, 0.3333, 0.1541], ["N", 0.0, 0.5, 0.1668], ["N", 0.1667, 0.8333, 0.1668], ["N", 0.0, 0.0, 0.1668], ["N", 0.1667, 0.3333, 0.1668], ["N", 0.3333, 0.6667, 0.1668], ["N", 0.3333, 0.1667, 0.1668], ["N", 0.5, 0.5, 0.1668], ["N", 0.6667, 0.8333, 0.1668], ["N", 0.5, 0.0, 0.1668], ["N", 0.6667, 0.3333, 0.1668], ["N", 0.8333, 0.6667, 0.1668], ["N", 0.8333, 0.1667, 0.1668], ["Ga", 0.0, 0.5, 0.2055], ["Ga", 0.1667, 0.8333, 0.2055], ["Ga", 0.0, 0.0, 0.2055], ["Ga", 0.1667, 0.3333, 0.2055], ["Ga", 0.3333, 0.6667, 0.2055], ["Ga", 0.3333, 0.1667, 0.2055], ["Ga", 0.5, 0.5, 0.2055], ["Ga", 0.6667, 0.8333, 0.2055], ["Ga", 0.5, 0.0, 0.2055], ["Ga", 0.6667, 0.3333, 0.2055], ["Ga", 0.8333, 0.6667, 0.2055], ["Ga", 0.8333, 0.1667, 0.2055], ["N", 0.1667, 0.6667, 0.2181], ["N", 0.3333, 1.0, 0.2181], ["N", 0.1667, 0.1667, 0.2181], ["N", 0.3333, 0.5, 0.2181], ["N", 0.5, 0.8333, 0.2181], ["N", 0.5, 0.3333, 0.2181], ["N", 0.6667, 0.6667, 0.2181], ["N", 0.8333, 1.0, 0.2181], ["N", 0.6667, 0.1667, 0.2181], ["N", 0.8333, 0.5, 0.2181], ["N", 0.0, 0.8333, 0.2181], ["N", 1.0, 0.3333, 0.2181], ["H", 0.3333, 1.0, 0.2383], ["H", 0.1667, 0.1667, 0.2383], ["H", 0.3333, 0.5, 0.2383], ["H", 0.5, 0.8333, 0.2383], ["H", 0.6667, 0.6667, 0.2383], ["H", 0.6667, 0.1667, 0.2383], ["H", 0.8333, 0.5, 0.2383], ["H", 0.0, 0.8333, 0.2383], ["H", 1.0, 0.3333, 0.2383], ["O", 0.1572, 0.0845, 0.8154], ["O", 0.325, 0.1926, 0.7614], ["O", 0.8906, 0.5373, 0.6342], ["O", 0.2939, 0.623, 0.5912], ["Ge", 0.4636, 0.1162, 0.6126], ["O", 0.6326, 0.3064, 0.9642], ["O", 0.8261, 0.1158, 0.7978], ["O", 0.6206, 0.3462, 0.7737], ["Ge", 0.5344, 0.7517, 0.707], ["O", 0.6768, 0.3797, 0.5906], ["O", 0.5924, 0.6726, 0.9156], ["O", 0.1105, 0.8758, 0.7816], ["O", 0.928, 0.9221, 0.9159], ["O", 0.9826, 0.5307, 0.5896], ["Ge", 0.4078, 0.7651, 0.8592], ["Ta", 0.7922, 0.526, 0.8419], ["Ta", 0.9097, 0.1681, 0.7674], ["Ge", 0.0377, 0.2585, 0.6095], ["Ge", 0.3185, 0.4966, 0.6698], ["Ge", 0.0571, 0.9194, 0.8963], ["Ge", 0.7637, 0.0649, 0.7043], ["O", 0.3811, 0.7313, 0.8257], ["Ge", 0.9233, 0.8544, 0.6128], ["O", 0.998, 0.9943, 0.5915], ["Ge", 0.0533, 0.5518, 0.6231], ["O", 0.3935, 0.6619, 0.6856], ["O", 0.985, 0.0144, 0.9665], ["O", 0.3473, 0.1286, 0.8604], ["O", 0.711, 0.9697, 0.9125], ["O", 0.2631, 0.7287, 0.8783], ["O", 0.4775, 0.0736, 0.7384], ["O", 0.9093, 0.6043, 0.7603], ["O", 0.8835, 0.3364, 0.7639], ["Ge", 0.1925, 0.8574, 0.6236], ["O", 0.4838, 0.1469, 0.9148], ["Ge", 0.3921, 0.8937, 0.7469], ["O", 0.4552, 0.3993, 0.8835], ["O", 0.316, 0.4854, 0.9184], ["O", 0.992, 0.6289, 0.8504], ["Ge", 0.3015, 0.799, 0.8054], ["O", 0.4168, 0.9074, 0.7815], ["O", 0.5456, 0.3561, 0.7231], ["Ge", 0.4665, 0.4578, 0.7162], ["O", 0.1852, 0.7043, 0.6366], ["O", 0.458, 0.6443, 0.8682], ["Ge", 0.7079, 0.0092, 0.8771], ["O", 0.8869, 0.8509, 0.813], ["O", 0.5856, 0.6349, 0.7197], ["O", 0.0647, 0.7675, 0.9022], ["O", 0.0165, 0.4851, 0.8926], ["O", 0.7472, 0.3993, 0.8704], ["O", 0.7913, 0.3087, 0.9219], ["O", 0.6915, 0.8873, 0.6963], ["Ta", 0.381, 0.208, 0.8939], ["Ge", 0.4531, 0.5479, 0.8951], ["O", 0.4948, 0.5196, 0.9658], ["Ge", 0.0865, 0.7253, 0.7656], ["O", 0.9813, 0.2135, 0.9265], ["O", 0.3381, 0.4334, 0.7396], ["O", 0.1939, 0.8136, 0.9625], ["Ge", 0.2946, 0.0646, 0.8273], ["Ge", 0.69, 0.1616, 0.6551], ["O", 0.4098, 0.307, 0.9313], ["O", 0.08, 0.4153, 0.6285], ["O", 0.0327, 0.936, 0.8629], ["O", 0.0399, 0.8512, 0.6355], ["Ge", 0.2777, 0.3268, 0.7671], ["O", 0.9369, 0.1542, 0.6935], ["O", 0.6996, 0.0207, 0.6424], ["O", 0.7749, 0.9267, 0.8589], ["Ge", 0.8451, 0.3439, 0.8889], ["O", 0.8164, 0.1885, 0.8742], ["Ge", 0.4824, 0.2261, 0.7465], ["O", 0.9915, 0.4577, 0.963], ["Ge", 0.0282, 0.9657, 0.7924], ["Ge", 0.9115, 0.3079, 0.9443], ["O", 0.9714, 0.0246, 0.7671], ["Ge", 0.4097, 0.5952, 0.6105], ["Ge", 0.8205, 0.5211, 0.6028], ["O", 0.5329, 0.9377, 0.8687], ["O", 0.8813, 0.2074, 0.5932], ["Ta", 0.8843, 0.0272, 0.9393], ["O", 0.34, 0.9989, 0.6361], ["O", 0.2103, 0.7918, 0.74], ["O", 0.4775, 0.8145, 0.7337], ["O", 0.7792, 0.6784, 0.8564], ["O", 0.3954, 0.4046, 0.7944], ["O", 0.3961, 0.4082, 0.6853], ["O", 0.8617, 0.301, 0.6589], ["Ge", 0.823, 0.4378, 0.7755], ["O", 0.5182, 0.0223, 0.5932], ["O", 0.5179, 0.5586, 0.5914], ["Ge", 0.4758, 0.1971, 0.9485], ["O", 0.4324, 0.8251, 0.9227], ["O", 0.1966, 0.3326, 0.9653], ["O", 0.7766, 0.0804, 0.7389], ["O", 0.4496, 0.1731, 0.8107], ["O", 0.1525, 0.6613, 0.7909], ["O", 0.3257, 0.1255, 0.9677], ["Ge", 0.3481, 0.4126, 0.9467], ["Ge", 0.5107, 0.3464, 0.8018], ["O", 0.4861, 0.0014, 0.9645], ["O", 0.269, 0.8963, 0.8296], ["O", 0.1712, 0.8389, 0.5901], ["O", 0.6931, 0.8677, 0.9585], ["O", 0.6065, 0.45, 0.8279], ["O", 0.8446, 0.6868, 0.5918], ["O", 0.3818, 0.1861, 0.5938], ["O", 0.592, 0.2165, 0.6373], ["O", 0.8264, 0.1541, 0.965], ["O", 0.5021, 0.7466, 0.6301], ["Ge", 0.3537, 0.8327, 0.9529], ["O", 0.1834, 0.313, 0.5901], ["Ge", 0.8698, 0.8543, 0.8467], ["Ge", 0.6666, 0.8823, 0.6217], ["Ge", 0.5799, 0.81, 0.9293], ["O", 0.6516, 0.1173, 0.6895], ["O", 0.8392, 0.4713, 0.8096], ["O", 0.2, 0.082, 0.906], ["O", 0.1442, 0.4107, 0.6802], ["Ge", 0.0847, 0.6559, 0.8792], ["O", 0.0249, 0.1726, 0.6399], ["Ge", 0.9984, 0.2666, 0.6655], ["O", 0.7867, 0.8311, 0.6328], ["O", 0.1157, 0.296, 0.7755], ["O", 0.3412, 0.475, 0.6368], ["O", 0.3734, 0.6976, 0.9669], ["O", 0.6954, 0.9071, 0.5884]]}, "structure_after_r2scan": {"lattice_angstrom": [[9.567, 5.524, 0.0], [-9.567, 5.524, 0.0], [0.0, 0.0, 50.563]], "sites_fractional": [["Ga", 0.0026, 0.5048, 0.5533], ["Ga", 0.1714, 0.8377, 0.5543], ["Ga", 0.0015, 0.002, 0.5549], ["Ga", 0.1699, 0.3335, 0.5541], ["Ga", 0.3306, 0.6641, 0.555], ["Ga", 0.3386, 0.169, 0.5575], ["Ga", 0.5001, 0.5052, 0.556], ["Ga", 0.6679, 0.8397, 0.5545], ["Ga", 0.5027, 0.0028, 0.5564], ["Ga", 0.6658, 0.3375, 0.5538], ["Ga", 0.8357, 0.6753, 0.5526], ["Ga", 0.8378, 0.1696, 0.5566], ["N", 0.1681, 0.6697, 0.5417], ["N", 0.3379, 0.0043, 0.5424], ["N", 0.1711, 0.1652, 0.5426], ["N", 0.3341, 0.5003, 0.5415], ["N", 0.4973, 0.8339, 0.5427], ["N", 0.4995, 0.3382, 0.5425], ["N", 0.668, 0.672, 0.5422], ["N", 0.8373, 0.0056, 0.5417], ["N", 0.6712, 0.1712, 0.5432], ["N", 0.8348, 0.5057, 0.5417], ["N", 0.0037, 0.8371, 0.5417], ["N", 0.0031, 0.3381, 0.5423], ["Ga", 0.1674, 0.6674, 0.5035], ["Ga", 0.3346, 0.0015, 0.5042], ["Ga", 0.1679, 0.1661, 0.5042], ["Ga", 0.3335, 0.4999, 0.5036], ["Ga", 0.4992, 0.8336, 0.5042], ["Ga", 0.4987, 0.3338, 0.5042], ["Ga", 0.6659, 0.6672, 0.5037], ["Ga", 0.8342, 0.0013, 0.5038], ["Ga", 0.6675, 0.1667, 0.5044], ["Ga", 0.8333, 0.5005, 0.5032], ["Ga", 0.001, 0.8345, 0.5034], ["Ga", 0.0002, 0.3333, 0.5038], ["N", 0.0, 0.5, 0.4909], ["N", 0.1667, 0.8333, 0.4909], ["N", 0.0, 0.0, 0.4909], ["N", 0.1667, 0.3333, 0.4909], ["N", 0.3333, 0.6667, 0.4909], ["N", 0.3333, 0.1667, 0.4909], ["N", 0.5, 0.5, 0.4909], ["N", 0.6667, 0.8333, 0.4909], ["N", 0.5, 0.0, 0.4909], ["N", 0.6667, 0.3333, 0.4909], ["N", 0.8333, 0.6667, 0.4909], ["N", 0.8333, 0.1667, 0.4909], ["Ga", 0.0, 0.5, 0.4522], ["Ga", 0.1667, 0.8333, 0.4522], ["Ga", 0.0, 0.0, 0.4522], ["Ga", 0.1667, 0.3333, 0.4522], ["Ga", 0.3333, 0.6667, 0.4522], ["Ga", 0.3333, 0.1667, 0.4522], ["Ga", 0.5, 0.5, 0.4522], ["Ga", 0.6667, 0.8333, 0.4522], ["Ga", 0.5, 0.0, 0.4522], ["Ga", 0.6667, 0.3333, 0.4522], ["Ga", 0.8333, 0.6667, 0.4522], ["Ga", 0.8333, 0.1667, 0.4522], ["N", 0.1667, 0.6667, 0.4395], ["N", 0.3333, 1.0, 0.4395], ["N", 0.1667, 0.1667, 0.4395], ["N", 0.3333, 0.5, 0.4395], ["N", 0.5, 0.8333, 0.4395], ["N", 0.5, 0.3333, 0.4395], ["N", 0.6667, 0.6667, 0.4395], ["N", 0.8333, 1.0, 0.4395], ["N", 0.6667, 0.1667, 0.4395], ["N", 0.8333, 0.5, 0.4395], ["N", 0.0, 0.8333, 0.4395], ["N", 1.0, 0.3333, 0.4395], ["Ga", 0.1667, 0.6667, 0.4008], ["Ga", 0.3333, 1.0, 0.4008], ["Ga", 0.1667, 0.1667, 0.4008], ["Ga", 0.3333, 0.5, 0.4008], ["Ga", 0.5, 0.8333, 0.4008], ["Ga", 0.5, 0.3333, 0.4008], ["Ga", 0.6667, 0.6667, 0.4008], ["Ga", 0.8333, 1.0, 0.4008], ["Ga", 0.6667, 0.1667, 0.4008], ["Ga", 0.8333, 0.5, 0.4008], ["Ga", 0.0, 0.8333, 0.4008], ["Ga", 1.0, 0.3333, 0.4008], ["N", 0.0, 0.5, 0.3881], ["N", 0.1667, 0.8333, 0.3881], ["N", 0.0, 0.0, 0.3881], ["N", 0.1667, 0.3333, 0.3881], ["N", 0.3333, 0.6667, 0.3881], ["N", 0.3333, 0.1667, 0.3881], ["N", 0.5, 0.5, 0.3881], ["N", 0.6667, 0.8333, 0.3881], ["N", 0.5, 0.0, 0.3881], ["N", 0.6667, 0.3333, 0.3881], ["N", 0.8333, 0.6667, 0.3881], ["N", 0.8333, 0.1667, 0.3881], ["Ga", 0.0, 0.5, 0.3494], ["Ga", 0.1667, 0.8333, 0.3494], ["Ga", 0.0, 0.0, 0.3494], ["Ga", 0.1667, 0.3333, 0.3494], ["Ga", 0.3333, 0.6667, 0.3494], ["Ga", 0.3333, 0.1667, 0.3494], ["Ga", 0.5, 0.5, 0.3494], ["Ga", 0.6667, 0.8333, 0.3494], ["Ga", 0.5, 0.0, 0.3494], ["Ga", 0.6667, 0.3333, 0.3494], ["Ga", 0.8333, 0.6667, 0.3494], ["Ga", 0.8333, 0.1667, 0.3494], ["N", 0.1667, 0.6667, 0.3368], ["N", 0.3333, 1.0, 0.3368], ["N", 0.1667, 0.1667, 0.3368], ["N", 0.3333, 0.5, 0.3368], ["N", 0.5, 0.8333, 0.3368], ["N", 0.5, 0.3333, 0.3368], ["N", 0.6667, 0.6667, 0.3368], ["N", 0.8333, 1.0, 0.3368], ["N", 0.6667, 0.1667, 0.3368], ["N", 0.8333, 0.5, 0.3368], ["N", 0.0, 0.8333, 0.3368], ["N", 1.0, 0.3333, 0.3368], ["H", 0.3333, 1.0, 0.3166], ["H", 0.1667, 0.1667, 0.3166], ["H", 0.3333, 0.5, 0.3166], ["H", 0.5, 0.8333, 0.3166], ["H", 0.6667, 0.6667, 0.3166], ["H", 0.6667, 0.1667, 0.3166], ["H", 0.8333, 0.5, 0.3166], ["H", 0.0, 0.8333, 0.3166], ["H", 1.0, 0.3333, 0.3166], ["Ga", 0.9999, 0.4917, 0.9982], ["Ga", 0.1707, 0.8298, 0.9982], ["Ga", 0.9997, 0.0013, 0.0011], ["Ga", 0.1684, 0.3307, 0.0008], ["Ga", 0.3326, 0.6618, 0.0019], ["Ga", 0.3312, 0.1594, 0.0015], ["Ga", 0.495, 0.4974, 0.0006], ["Ga", 0.664, 0.8346, 0.9977], ["Ga", 0.4979, 0.9982, 0.0006], ["Ga", 0.6578, 0.3281, 0.9989], ["Ga", 0.8331, 0.6641, 0.0051], ["Ga", 0.829, 0.1631, 0.0012], ["N", 0.1611, 0.6596, 0.0123], ["N", 0.3301, 0.9926, 0.014], ["N", 0.1661, 0.163, 0.0134], ["N", 0.3315, 0.4971, 0.0143], ["N", 0.5025, 0.8322, 0.013], ["N", 0.4969, 0.3322, 0.0131], ["N", 0.6668, 0.6685, 0.0113], ["N", 0.8287, 0.9954, 0.0126], ["N", 0.664, 0.1665, 0.0127], ["N", 0.831, 0.4947, 0.0111], ["N", 0.0025, 0.8322, 0.0112], ["N", 0.9988, 0.3277, 0.0127], ["Ga", 0.1657, 0.6658, 0.051], ["Ga", 0.333, 0.9987, 0.0518], ["Ga", 0.1673, 0.167, 0.0517], ["Ga", 0.3327, 0.4996, 0.0521], ["Ga", 0.5009, 0.8338, 0.0514], ["Ga", 0.4995, 0.3331, 0.0514], ["Ga", 0.665, 0.6675, 0.0515], ["Ga", 0.8318, 0.9991, 0.0513], ["Ga", 0.6658, 0.1664, 0.0513], ["Ga", 0.8332, 0.4972, 0.0513], ["Ga", 0.0027, 0.8348, 0.0515], ["Ga", 0.0004, 0.3329, 0.0513], ["N", 0.0, 0.5, 0.064], ["N", 0.1667, 0.8333, 0.064], ["N", 0.0, 0.0, 0.064], ["N", 0.1667, 0.3333, 0.064], ["N", 0.3333, 0.6667, 0.064], ["N", 0.3333, 0.1667, 0.064], ["N", 0.5, 0.5, 0.064], ["N", 0.6667, 0.8333, 0.064], ["N", 0.5, 0.0, 0.064], ["N", 0.6667, 0.3333, 0.064], ["N", 0.8333, 0.6667, 0.064], ["N", 0.8333, 0.1667, 0.064], ["Ga", 0.0, 0.5, 0.1027], ["Ga", 0.1667, 0.8333, 0.1027], ["Ga", 0.0, 0.0, 0.1027], ["Ga", 0.1667, 0.3333, 0.1027], ["Ga", 0.3333, 0.6667, 0.1027], ["Ga", 0.3333, 0.1667, 0.1027], ["Ga", 0.5, 0.5, 0.1027], ["Ga", 0.6667, 0.8333, 0.1027], ["Ga", 0.5, 0.0, 0.1027], ["Ga", 0.6667, 0.3333, 0.1027], ["Ga", 0.8333, 0.6667, 0.1027], ["Ga", 0.8333, 0.1667, 0.1027], ["N", 0.1667, 0.6667, 0.1154], ["N", 0.3333, 1.0, 0.1154], ["N", 0.1667, 0.1667, 0.1154], ["N", 0.3333, 0.5, 0.1154], ["N", 0.5, 0.8333, 0.1154], ["N", 0.5, 0.3333, 0.1154], ["N", 0.6667, 0.6667, 0.1154], ["N", 0.8333, 1.0, 0.1154], ["N", 0.6667, 0.1667, 0.1154], ["N", 0.8333, 0.5, 0.1154], ["N", 0.0, 0.8333, 0.1154], ["N", 1.0, 0.3333, 0.1154], ["Ga", 0.1667, 0.6667, 0.1541], ["Ga", 0.3333, 1.0, 0.1541], ["Ga", 0.1667, 0.1667, 0.1541], ["Ga", 0.3333, 0.5, 0.1541], ["Ga", 0.5, 0.8333, 0.1541], ["Ga", 0.5, 0.3333, 0.1541], ["Ga", 0.6667, 0.6667, 0.1541], ["Ga", 0.8333, 1.0, 0.1541], ["Ga", 0.6667, 0.1667, 0.1541], ["Ga", 0.8333, 0.5, 0.1541], ["Ga", 0.0, 0.8333, 0.1541], ["Ga", 1.0, 0.3333, 0.1541], ["N", 0.0, 0.5, 0.1668], ["N", 0.1667, 0.8333, 0.1668], ["N", 0.0, 0.0, 0.1668], ["N", 0.1667, 0.3333, 0.1668], ["N", 0.3333, 0.6667, 0.1668], ["N", 0.3333, 0.1667, 0.1668], ["N", 0.5, 0.5, 0.1668], ["N", 0.6667, 0.8333, 0.1668], ["N", 0.5, 0.0, 0.1668], ["N", 0.6667, 0.3333, 0.1668], ["N", 0.8333, 0.6667, 0.1668], ["N", 0.8333, 0.1667, 0.1668], ["Ga", 0.0, 0.5, 0.2055], ["Ga", 0.1667, 0.8333, 0.2055], ["Ga", 0.0, 0.0, 0.2055], ["Ga", 0.1667, 0.3333, 0.2055], ["Ga", 0.3333, 0.6667, 0.2055], ["Ga", 0.3333, 0.1667, 0.2055], ["Ga", 0.5, 0.5, 0.2055], ["Ga", 0.6667, 0.8333, 0.2055], ["Ga", 0.5, 0.0, 0.2055], ["Ga", 0.6667, 0.3333, 0.2055], ["Ga", 0.8333, 0.6667, 0.2055], ["Ga", 0.8333, 0.1667, 0.2055], ["N", 0.1667, 0.6667, 0.2181], ["N", 0.3333, 1.0, 0.2181], ["N", 0.1667, 0.1667, 0.2181], ["N", 0.3333, 0.5, 0.2181], ["N", 0.5, 0.8333, 0.2181], ["N", 0.5, 0.3333, 0.2181], ["N", 0.6667, 0.6667, 0.2181], ["N", 0.8333, 1.0, 0.2181], ["N", 0.6667, 0.1667, 0.2181], ["N", 0.8333, 0.5, 0.2181], ["N", 0.0, 0.8333, 0.2181], ["N", 1.0, 0.3333, 0.2181], ["H", 0.3333, 1.0, 0.2383], ["H", 0.1667, 0.1667, 0.2383], ["H", 0.3333, 0.5, 0.2383], ["H", 0.5, 0.8333, 0.2383], ["H", 0.6667, 0.6667, 0.2383], ["H", 0.6667, 0.1667, 0.2383], ["H", 0.8333, 0.5, 0.2383], ["H", 0.0, 0.8333, 0.2383], ["H", 1.0, 0.3333, 0.2383], ["O", 0.1419, 0.0819, 0.8131], ["O", 0.3083, 0.1746, 0.759], ["O", 0.8733, 0.5256, 0.6344], ["O", 0.2912, 0.6214, 0.5902], ["Ge", 0.4555, 0.108, 0.6121], ["O", 0.6329, 0.3185, 0.9627], ["O", 0.8089, 0.1033, 0.7966], ["O", 0.6086, 0.3355, 0.7715], ["Ge", 0.512, 0.7318, 0.707], ["O", 0.6672, 0.3765, 0.5897], ["O", 0.58, 0.6739, 0.9134], ["O", 0.0874, 0.863, 0.7809], ["O", 0.9142, 0.924, 0.9144], ["O", 0.9708, 0.5241, 0.5899], ["Ge", 0.391, 0.7696, 0.859], ["Ta", 0.7775, 0.5174, 0.84], ["Ta", 0.8918, 0.1545, 0.7661], ["Ge", 0.0268, 0.2497, 0.6089], ["Ge", 0.3053, 0.4795, 0.6683], ["Ge", 0.0407, 0.9159, 0.895], ["Ge", 0.7445, 0.0465, 0.7032], ["O", 0.3706, 0.737, 0.8254], ["Ge", 0.9174, 0.8513, 0.6129], ["O", 0.9903, 0.9895, 0.5911], ["Ge", 0.0354, 0.5388, 0.6239], ["O", 0.374, 0.6422, 0.685], ["O", 0.979, 0.0122, 0.9655], ["O", 0.3347, 0.1319, 0.8586], ["O", 0.6997, 0.9698, 0.9122], ["O", 0.2463, 0.7457, 0.8768], ["O", 0.4624, 0.0582, 0.7358], ["O", 0.8944, 0.5908, 0.7587], ["O", 0.8699, 0.3256, 0.7616], ["Ge", 0.1845, 0.8468, 0.6233], ["O", 0.4817, 0.1649, 0.9131], ["Ge", 0.3732, 0.8804, 0.7458], ["O", 0.429, 0.399, 0.8816], ["O", 0.2997, 0.4904, 0.9184], ["O", 0.9786, 0.6263, 0.8476], ["Ge", 0.2858, 0.7972, 0.8047], ["O", 0.3994, 0.9028, 0.7803], ["O", 0.5318, 0.3382, 0.7208], ["Ge", 0.4537, 0.4407, 0.7135], ["O", 0.1718, 0.6914, 0.6363], ["O", 0.4258, 0.6371, 0.8675], ["Ge", 0.6948, 0.0053, 0.8768], ["O", 0.8677, 0.8467, 0.8123], ["O", 0.565, 0.617, 0.7201], ["O", 0.0342, 0.7569, 0.9002], ["O", 0.0084, 0.4816, 0.8888], ["O", 0.7341, 0.3892, 0.8683], ["O", 0.7865, 0.3109, 0.9204], ["O", 0.6666, 0.8682, 0.6955], ["Ta", 0.3665, 0.21, 0.892], ["Ge", 0.4332, 0.5488, 0.8946], ["O", 0.487, 0.5169, 0.9651], ["Ge", 0.0694, 0.7155, 0.7648], ["O", 0.9708, 0.2122, 0.9256], ["O", 0.3087, 0.3992, 0.7339], ["O", 0.1867, 0.8129, 0.962], ["Ge", 0.2791, 0.0642, 0.8257], ["Ge", 0.6789, 0.153, 0.6547], ["O", 0.3949, 0.3157, 0.9298], ["O", 0.0647, 0.4035, 0.6282], ["O", 0.0136, 0.9351, 0.8618], ["O", 0.0341, 0.8453, 0.635], ["Ge", 0.2608, 0.3099, 0.7634], ["O", 0.9165, 0.1269, 0.692], ["O", 0.6913, 0.0155, 0.6413], ["O", 0.7444, 0.9087, 0.858], ["Ge", 0.8363, 0.3396, 0.8872], ["O", 0.8086, 0.1832, 0.8728], ["Ge", 0.4663, 0.2098, 0.7444], ["O", 0.9812, 0.4565, 0.9623], ["Ge", 0.009, 0.9569, 0.7913], ["Ge", 0.9016, 0.3065, 0.9437], ["O", 0.9536, 0.0107, 0.765], ["Ge", 0.4021, 0.5887, 0.6098], ["Ge", 0.8085, 0.5164, 0.6028], ["O", 0.5202, 0.9403, 0.8687], ["O", 0.8718, 0.1995, 0.5922], ["Ta", 0.8747, 0.0265, 0.9391], ["O", 0.3352, 0.9866, 0.6354], ["O", 0.1911, 0.7837, 0.739], ["O", 0.4519, 0.7931, 0.7335], ["O", 0.7627, 0.6693, 0.8546], ["O", 0.388, 0.4012, 0.7888], ["O", 0.3994, 0.4015, 0.6814], ["O", 0.852, 0.2885, 0.6594], ["Ge", 0.8085, 0.425, 0.7741], ["O", 0.5142, 0.0192, 0.5923], ["O", 0.5094, 0.5495, 0.591], ["Ge", 0.4756, 0.2246, 0.9462], ["O", 0.418, 0.815, 0.9222], ["O", 0.1836, 0.3327, 0.9649], ["O", 0.7599, 0.0664, 0.7379], ["O", 0.4335, 0.1697, 0.8088], ["O", 0.14, 0.6561, 0.7901], ["O", 0.3328, 0.1291, 0.9663], ["Ge", 0.335, 0.4208, 0.9467], ["Ge", 0.499, 0.3424, 0.7989], ["O", 0.4859, 0.981, 0.9646], ["O", 0.2515, 0.8959, 0.8282], ["O", 0.1644, 0.8333, 0.5897], ["O", 0.686, 0.8644, 0.9578], ["O", 0.5952, 0.4482, 0.8248], ["O", 0.8387, 0.6843, 0.5916], ["O", 0.373, 0.1766, 0.5932], ["O", 0.5851, 0.211, 0.6365], ["O", 0.8166, 0.1529, 0.9643], ["O", 0.4948, 0.7364, 0.6303], ["Ge", 0.3436, 0.8225, 0.9531], ["O", 0.1732, 0.3075, 0.5896], ["Ge", 0.8491, 0.8462, 0.846], ["Ge", 0.6582, 0.8733, 0.6218], ["Ge", 0.5708, 0.8098, 0.9292], ["O", 0.6355, 0.1031, 0.6888], ["O", 0.8251, 0.46, 0.8082], ["O", 0.1881, 0.0761, 0.9043], ["O", 0.1337, 0.3838, 0.6798], ["Ge", 0.0666, 0.6538, 0.8772], ["O", 0.0123, 0.1585, 0.6386], ["Ge", 0.9839, 0.2458, 0.6651], ["O", 0.7811, 0.8265, 0.633], ["O", 0.0997, 0.281, 0.7722], ["O", 0.3246, 0.4635, 0.6351], ["O", 0.3506, 0.6778, 0.9662], ["O", 0.6853, 0.8929, 0.5884]]}, "definitions": "The barrier for holes is the channel's valence edge less the insulator's, and that for electrons is the insulator's conduction edge less the channel's. By our own rule, the glass's valence edge passes over one filled level for every 20 anions, which in oxides usually puts it 0.2 to 0.7 eV under the highest, and with nitrogen can put it further. Its conduction edge passes over up to as many empty levels that are spread over fewer than ten atoms.", "run_times": ["r²SCAN and HSE06 on the channel's crystal (4 atoms): 11 s on 16 vCPUs (Intel Xeon).", "melt, quench and vibrations of the glass with PET-MAD, 6 runs (113 atoms): 2,566 to 3,112 s each on 4 vCPUs (AMD EPYC).", "r²SCAN relaxation of the glass in the DFT code, 6 runs (113 atoms): 136 to 574 s each on 16 vCPUs (AMD EPYC, Intel Xeon).", "levels of the glass in the DFT code, once with HSE06 and twice with dielectric-dependent PBE0, 6 runs (113 atoms): 417 to 1,131 s each on 16 vCPUs (AMD EPYC, Intel Xeon).", "melt and quench of the insulator on the channel with PET-MAD, 10 runs (296 atoms): 985 to 4,367 s each on 16 vCPUs (AMD EPYC, Intel Xeon).", "r²SCAN relaxation of the stack in the DFT code, 10 runs (386 atoms): 603 to 1,067 s each on 16 vCPUs (Intel Xeon)."]}